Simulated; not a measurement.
{"formula": "Sr2SbO2Te2", "space_group": "C2/m", "property": "Bader charges", "method": {"name": "r²SCAN+rVV10, with Bader's analysis of the density", "program": "our DFT code", "known_error": "In our tests on over 100 crystals, our DFT code's and VASP's mean charges of an element differed by 0.01 e in the median, and by about 0.3 e at most, in perchlorates, where our DFT code's match a calculation with all the electrons."}, "notes": ["A Bader charge is not an oxidation state: in a salt it's usually smaller, and in an alloy it also counts how the atoms share the space.", "Our own script averages the atoms' charges, and gives any maximum of the density on a bond between two like atoms of a non-metal or metalloid to those atoms.", "Electrons between the atoms, as in an electride, count as an atom's unless the density has a maximum there.", "The values leave out spin–orbit coupling."], "structure": {"cell": {"a": 12.624, "b": 4.068, "c": 7.818, "beta": 120.91}, "sites": [["Sr", "4i", 0.2021, 0, 0.7707], ["Sb", "2a", 0, 0, 0], ["O", "4i", 0.1842, 0, 0.0713], ["Te", "4i", 0.4459, 0, 0.6836]], "relaxed_in": "r²SCAN+rVV10", "starting_structure": "a calculated one from the Alexandria database"}, "values": {"mean_charges_e": {"Sr": 1.55, "Sb": 1.38, "O": -1.38, "Te": -0.86}, "mean_basin_volumes_Å3": {"Sr": 18.7, "Sb": 18.8, "O": 15.7, "Te": 42.4}}, "ground_state": {"method": "r²SCAN+rVV10", "program": "our DFT code", "energy_above_hull_meV_per_atom": 106, "magnetic_order": "none"}, "run_times": {"this_property": ["Our DFT code, r²SCAN+rVV10 single point with Bader charges (7 atoms, 576 k-points): 13 s on 16 vCPUs (AMD EPYC)."]}}